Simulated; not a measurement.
{"formula": "Zn3ScAlO6", "space_group": "R3m", "property": "lattice thermal conductivity", "of": {"temperature_K": 300}, "method": {"name": "the phonons' Boltzmann equation with three-phonon, four-phonon and isotope scattering, and wave-like tunnelling between branches, on forces from r²SCAN", "program": "The DFT code, phono3py 4.13 and FourPhonon 1.3, with our own scripts for the force constants", "known_error": "In our test of r²SCAN near 300 K on 44 crystals that are bonded in three dimensions, it lay typically 13% above single crystals' measured values and 50% above polycrystals', and one in ten was off by a factor of 2."}, "notes": ["The conductivity is a mean over directions, for the perfect lattice as it is at 0 K, whether or not that survives to this temperature.", "The force constants were fitted to the forces in 128 randomly displaced supercells, with Born charges found by perturbation theory with r²SCAN.", "The strongest bonds set the cubic forces' share, which says little of a loosely held atom.", "The carriers' medians are weighted by the heat that each mode carries, and that of the free path needn't be the product of the other two. These medians follow whichever modes still carry the heat, so more scattering can raise them.", "The carriers' speed along a direction is only its part that way, and the figures that name no direction are of the mean.", "Branches are counted from the lowest at each wavevector.", "The phonons' mesh has 867 wavevectors, and a listed mode's share of the heat is that of all its equivalent wavevectors together. The modes nearest Γ also stand for the longer waves that the mesh misses, so their shares, and those of the lowest frequencies, depend on the mesh.", "Tunnelling between branches is in the conductivity, and is left out of the shares of the heat and of the medians.", "The grains' walls are taken to scatter every phonon. The values by axis within one grain include tunnelling.", "The crystal is taken as perfectly ordered, and any mixing of its elements on one kind of site, as in a solid solution, would usually lower the conductivity, and greatly if their masses differ widely.", "An element's sites are numbered in the order in which the structure lists them.", "Wavevectors q are in the reciprocal axes of the conventional cell.", "The remaining notes are on the crystal's structure and ground state.", "The gap in r²SCAN is typically 20 to 30% too narrow, by our tests."], "values": {"conductivity_W_per_m_K": 22, "conductivity_by_axis_W_per_m_K": {"a": 27, "b": 27, "c": 11}, "isotopically_pure_conductivity_W_per_m_K": 23, "conductivity_in_100_nm_grains_W_per_m_K": 12, "conductivity_by_axis_within_one_100_nm_grain_W_per_m_K": {"a": 16, "b": 16, "c": 3.9}, "frequency_below_which_heat_is_carried_in_100_nm_grains_cm-1": {"50%": 120, "90%": 308}, "percent_of_heat_by_the_lowest_three_branches_in_100_nm_grains": 37, "lattice_thermal_diffusivity_mm2_per_s": 7.8, "isochoric_heat_capacity_MJ_per_m3_K": 2.8, "heat_carriers": {"median_free_path_nm": 69, "median_speed_km_per_s": 3.2, "median_lifetime_ps": 26, "percent_of_heat_capacity_that_carries_half_the_heat": 1.7}, "heat_carriers_along_the_best_direction": {"median_speed_km_per_s": 2.3, "median_lifetime_ps": 18, "percent_of_heat_capacity_that_carries_half_the_heat": 1.6}, "heat_carriers_along_the_worst_direction": {"median_speed_km_per_s": 2.8, "median_lifetime_ps": 49, "percent_of_heat_capacity_that_carries_half_the_heat": 0.11}, "frequency_below_which_heat_is_carried_cm-1": {"50%": 80, "90%": 248}, "percent_of_heat_by_frequency_cm-1": {"0 to 50": 27, "50 to 100": 34, "100 to 150": 19, "150 to 200": 6, "200 to 250": 4, "250 to 300": 3, "300 to 350": 3, "over 350": 3}, "percent_of_heat_by_branch": {"1": 21, "2": 19, "3": 12, "4": 7, "5": 11, "6": 4, "7 to 33": 27}, "modes_that_carry_the_most_heat": [{"branch": 3, "at": "q = (1/17, 0, 0)", "equivalent_wavevectors": 6, "frequency_cm-1": 50, "speed_km_per_s": 6.5, "lifetime_ps": 79, "percent_of_heat": 6.0}, {"branch": 2, "at": "q = (1/17, 0, 0)", "equivalent_wavevectors": 6, "frequency_cm-1": 24, "speed_km_per_s": 3.2, "lifetime_ps": 180, "percent_of_heat": 3.2}, {"branch": 1, "at": "q = (1/17, 0, 0)", "equivalent_wavevectors": 6, "frequency_cm-1": 20, "speed_km_per_s": 3.3, "lifetime_ps": 140, "percent_of_heat": 2.7}, {"branch": 5, "at": "q = (0, 0, 1)", "equivalent_wavevectors": 2, "frequency_cm-1": 63, "speed_km_per_s": 7.6, "lifetime_ps": 54, "percent_of_heat": 2.6}, {"branch": 5, "at": "q = (0, 1/17, 1)", "equivalent_wavevectors": 6, "frequency_cm-1": 76, "speed_km_per_s": 6.0, "lifetime_ps": 40, "percent_of_heat": 2.6}, {"branch": 5, "at": "q = (1/17, 0, 1)", "equivalent_wavevectors": 6, "frequency_cm-1": 75, "speed_km_per_s": 6.0, "lifetime_ps": 36, "percent_of_heat": 2.3}, {"branch": 1, "at": "q = (1/17, 0, 1)", "equivalent_wavevectors": 6, "frequency_cm-1": 35, "speed_km_per_s": 2.7, "lifetime_ps": 120, "percent_of_heat": 1.6}, {"branch": 2, "at": "q = (2/17, 1/17, 0)", "equivalent_wavevectors": 12, "frequency_cm-1": 63, "speed_km_per_s": 3.7, "lifetime_ps": 44, "percent_of_heat": 1.5}], "heat_capacity_weighted_anharmonic_linewidth_percent_of_frequency": 1.1, "cubic_forces_at_classical_thermal_displacements_percent_of_harmonic": 18, "four_phonon_percent_of_heat_carrying_phonons_scattering": 7, "tunnelling_percent_of_conductivity": 1}, "structure": {"cell": {"a": 3.216, "c": 41.128}, "sites": [["Zn", "3a", 0, 0, 0], ["Zn", "3a", 0, 0, 0.1242], ["Zn", "3a", 0, 0, 0.5213], ["Sc", "3a", 0, 0, 0.2607], ["Al", "3a", 0, 0, 0.3954], ["O", "3a", 0, 0, 0.0621], ["O", "3a", 0, 0, 0.172], ["O", "3a", 0, 0, 0.3495], ["O", "3a", 0, 0, 0.4413], ["O", "3a", 0, 0, 0.5689], ["O", "3a", 0, 0, 0.9525]], "relaxed_in": "r²SCAN", "starting_structure": "a calculated one, made by putting other elements into a structure from the Materials Project or the Crystallography Open Database and relaxing it with the learned potential PET-OMat"}, "ground_state": {"method": "r²SCAN", "program": "dft", "energy_above_hull_meV_per_atom": 38, "magnetic_order": "none"}, "notes_on_the_results": {"notes": ["The conductivity would be 8% higher without four-phonon scattering, and 1% lower in the relaxation-time approximation.", "Our own correction for the longest sound waves, which phono3py's mesh samples poorly, gives 11% of the conductivity.", "By the fitted force constants, the lowest optical mode at Γ is 62 cm⁻¹, moving the atoms mostly perpendicular to c, with 56% of its kinetic energy on Zn (27% on Zn3 and 17% on Zn1), 24% on O and 15% on Sc; and the lowest mode of the waves that double the cell, at q = (0, 0, 3/2), is 32 cm⁻¹, moving the atoms mostly perpendicular to c, with 64% of its kinetic energy on Zn (28% on Zn2 and 27% on Zn1), 23% on O and 11% on Al. Under 40 cm⁻¹ the fit can be off by tens of cm⁻¹, and can hide a weak instability. A mode can be low because its atoms are heavy, so these shares needn't show which atom is held most loosely.", "A separate calculation of its harmonic spectrum, by frozen waves, found no imaginary mode at its own wavevectors."]}, "run_times": {"this_property": ["Drawing of randomly displaced supercells: 2 s on 4 vCPUs (Intel Xeon).", "r²SCAN single point, 130 runs: from 8 s (33 atoms, 8 k-points) to 30 s (33 atoms, 24 k-points) on 4 vCPUs, summing to 32 min.", "r²SCAN single point, 2 runs (55 atoms, 12 k-points): 9 to 13 s each on 16 vCPUs (AMD EPYC).", "r²SCAN DFPT permittivity and Born charges with their ground state (11 atoms, 169 k-points, further k-points of its own for the field's response): 14 s on 16 vCPUs (AMD EPYC).", "phono3py and FourPhonon, phonon Boltzmann transport with three-phonon scattering and randomly sampled four-phonon processes, after a fit of force constants to given forces (11 atoms, 867 three-phonon q-points): 3.4 min on 16 vCPUs (AMD EPYC).", "Together these used 3.2 vCPU-hours."]}}